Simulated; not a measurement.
{"film": "amorphous In–Ga–Zn oxide (In:Ga:Zn = 1:4:1)", "defect": "one added H", "method": "Plane-wave PAW DFT in VASP 6.6.1, with the potentials In_d, Ga_d_GW, Zn, O and H, at 450 eV, in a periodic amorphous cell of about 72 metal atoms, made self-consistent at the one k-point (¼, ¼, ¼). Each run begins with a rough one in PBEsol, which in a charged cell gives a BRMIX warning, as it starts from neutral atoms. Every run is a single point at a structure that r²SCAN relaxed in our DFT code, in a cell that a learned potential had quenched. A defect's structure is a minimum from a search about one site. It needn't be the lowest there, nor its charge the stable one. The cell has one defect for about 100 O, and a uniform background cancels any charge. Its O are matched to the perfect film's by the least movement, which also names any vacant site, and a distance from the defect is from the nearest of that site and its H. r²SCAN and LAK are meta-GGAs, and HSE06 is a screened hybrid. A quadrupole coupling, as NMR sees it, is C_Q = eQV_zz/h, where V_zz is the largest principal value in size of the electric field gradient at the nucleus, with the atoms at rest and no spin. η is that tensor's asymmetry, from 0 to 1, and near 1 the sign of C_Q means little. Q is 2.85783 for ²H, −25.58 for ¹⁷O, 772 for ¹¹⁵In, 107 for ⁷¹Ga and 122 for ⁶⁷Zn, in mb (Pyykkö, Mol. Phys. 116, 1328, 2018), the last good to 8%. The cores are frozen, so their polarisation is left out. The atoms described are any H, any hydroxyl's O, the nearest metal to any H on metal and, where electrons are trapped, the nearby metal or pair of metals whose spheres gain most s electrons in r²SCAN. Beside an H, those must also match the metals that hold the electrons in our DFT code. If that leaves no O or no metal, the most changed one is added, which is that within 4 Å whose 1s level the defect moves most, up or down. In, Ga and Zn count as bonded to O within 2.65, 2.35 and 2.5 Å, and to H within 2.45, 2.2 and 2.25, and H to O within 1.3.", "film's_making": "The film is modelled by 8 cubic, periodic and stoichiometric cells of 174 atoms, with no surface and no hydrogen of their own. A learned potential cooled each from a melt, at 10 K/ps from 1,900 to 700 K, at no pressure. r²SCAN relaxed the cells to zero pressure, though a cube keeps a shear stress of about 1 GPa, and aged them: it put a vacancy (neutral, and +2) or a proton at each O, or a hydride beside each metal atom, relaxed, undid that and relaxed again, and kept any form that was over 0.04 eV lower with no O–O or metal–metal bond. A wider search can still find lower ones. A sputtered or ALD film isn't made so, and its structure may differ.", "known_errors": "Against PySCF's r²SCAN with all electrons in 11 small molecules, the gradients at In, Ga and Zn were on average 10 to 12% too small with the usual potentials, and 2 to 4% with semicore ones, which free the next s and p shells. With either they were about 4% too small at O, and 3% too large at H. In four cells of amorphous InGaZnO₄, semicore potentials raised In's by 10%, Ga's by 9% and Zn's by 4%. No value here is corrected for that. In five defects' cells with the usual potentials, a cutoff of 600 eV or four k-points moved an element's in r²SCAN by under 1% on average. No larger cell was tried, and no second code has repeated a film.", "lab_check": "Against seven measured couplings of Zn, Ga and O in crystalline oxides and hydroxides, r²SCAN's median miss was 20%, which misses our bar of 15%, LAK's 20% and HSE06's 18%. r²SCAN's were 20 to 26% too small at three Ga, 43% at the one Zn, and up to 17% too large at three O. With semicore potentials, which we tried afterwards, its median miss was 18%. We found none at In or H, or in a film.", "series": "Quadrupole couplings: added H atoms in amorphous In–Ga–Zn oxide (In:Ga:Zn = 1:4:1)", "cell": {"name": "cell 1, site 95", "atoms_with_no_defect": "In12 Ga48 Zn12 O102", "side_Å": 12.91, "film's_density_g/cm³": 5.53}, "charge": "−1", "hydrogen_is": "a hydroxyl", "atoms_within_4_Å_of_the_defect_or_described_below,_by_their_numbers_in_this_cell,_xyz_in_Å": "H 174: 0.00 0.00 0.00; O 155: 0.23 -0.91 0.31; O 89: -0.53 1.80 -0.06; Ga 37: 1.78 -1.51 -0.52; Zn 68: -1.39 -1.99 0.70; Zn 64: -1.25 1.36 1.74; O 95: 2.29 1.27 -0.18; O 93: -0.31 -0.40 -2.76; Ga 44: 1.09 2.57 0.26; In 9: 0.43 -0.23 2.98; O 85: -2.58 -1.13 -1.21; Ga 22: -2.08 0.15 -2.51; O 168: 2.43 -0.78 -2.07; O 104: -2.95 0.59 1.31; O 171: -1.59 -1.55 2.59; O 109: 1.08 -3.03 -1.31; O 103: 3.17 -1.81 0.63; Ga 15: 0.48 1.06 -3.54; In 4: -2.01 2.98 -1.06; O 97: -3.12 1.37 -1.58; Zn 66: 1.01 -1.96 -3.07; O 167: 1.35 2.87 2.11; O 123: 2.80 0.14 2.58; Ga 45: -3.80 -0.45 0.05; Ga 50: 3.29 0.92 -1.81", "about_this_form": ["In r²SCAN this form's highest filled level lies over the conduction edge or within 0.3 eV of it, so in a larger cell the band may take its electrons.", "Its H is bonded as at charge +1, and metals nearby trap the two further electrons. Except in Ga-rich films with no In, such forms nearly always lie over their site's form at +1 in HSE06, even with the Fermi level at the conduction edge."], "nuclei": [{"nucleus": "²H of atom 174", "is": "a hydroxyl's H", "neighbours_(and_how_many_O_each_metal_has)": "nearest O at 0.984 and 1.87 Å; its O has Ga at 1.86 Å (4 O), Zn at 1.99 Å (4 O)", "C_Q_MHz": {"r²SCAN": 0.232, "LAK": 0.231, "HSE06": 0.234}, "η": {"r²SCAN": 0.09, "LAK": 0.09, "HSE06": 0.09}}, {"nucleus": "¹⁷O of atom 155", "is": "a hydroxyl's O", "neighbours_(and_how_many_O_each_metal_has)": "Ga at 1.86 Å (4 O), Zn at 1.99 Å (4 O); H at 0.984 Å", "from_the_defect_Å": 0.98, "in_the_perfect_film": "Ga at 1.83 Å (4 O), Zn at 1.92 Å (4 O), In at 2.11 Å (5 O)", "moved_from_there_Å": 0.55, "in_the_perfect_film_in_r²SCAN": {"C_Q_MHz": 5.19, "η": 0.43}, "C_Q_MHz": {"r²SCAN": 6.66, "LAK": 6.6, "HSE06": 6.84}, "η": {"r²SCAN": 0.65, "LAK": 0.74, "HSE06": 0.63}}, {"nucleus": "¹¹⁵In of atom 9", "is": "a metal with a share of the trapped electrons", "neighbours": "O at 2.13, 2.25, 2.43 and 2.45 Å; nearest metal Zn at 2.62 Å", "from_the_defect_Å": 3.02, "in_the_perfect_film": "O at 2.09, 2.11, 2.14, 2.22 and 2.25 Å; nearest metal Zn at 3.17 Å", "moved_from_there_Å": 0.38, "s_electrons_gained_in_r²SCAN": 0.25, "in_the_perfect_film_in_r²SCAN": {"C_Q_MHz": -243, "η": 0.98}, "C_Q_MHz": {"r²SCAN": -359, "LAK": -370, "HSE06": -382}, "η": {"r²SCAN": 0.32, "LAK": 0.31, "HSE06": 0.31}}], "other_atoms_within_4_Å": {"columns": "the atom (and its neighbours), its distance from the defect in Å, C_Q in MHz in the perfect film in r²SCAN, the same here in r²SCAN, LAK and HSE06, and η here in r²SCAN", "rows": ["O 89 (InGaZn) 1.87 4.00 3.12 2.90 3.20 0.41", "Ga 37 (4 O) 2.39 -20.3 12.0 12.2 12.5 0.40", "Zn 68 (4 O) 2.53 34.8 39.6 40.3 39.7 0.51", "Zn 64 (3 O, was 4 O) 2.54 26.3 14.2 14.3 14.1 0.53", "O 95 (Ga3) 2.63 4.82 4.64 4.43 4.76 0.37", "O 93 (Ga2Zn) 2.80 6.03 5.83 5.49 6.01 0.48", "Ga 44 (4 O) 2.80 22.6 19.2 19.1 19.9 0.47", "O 85 (Ga3Zn) 3.07 3.20 3.32 3.11 3.47 0.31", "Ga 22 (4 O) 3.26 24.3 24.2 24.4 24.9 0.60", "O 168 (Ga2Zn) 3.28 4.93 4.39 4.13 4.54 0.48", "O 104 (Ga2Zn) 3.28 4.84 -4.45 -4.23 -4.56 0.96", "O 171 (In2GaZn) 3.41 -1.64 1.92 1.85 2.04 0.72", "O 109 (Ga2Zn) 3.48 4.77 5.04 4.68 5.20 0.71", "O 103 (Ga3) 3.71 4.60 4.83 4.57 4.99 0.43", "Ga 15 (4 O) 3.73 -15.6 15.1 15.1 15.5 0.90", "In 4 (6 O) 3.75 -326 -291 -289 -305 0.48", "O 97 (InGaZn) 3.76 5.40 5.25 4.91 5.46 0.29", "Zn 66 (5 O, was 4 O) 3.78 -19.7 -17.6 -18.0 -18.0 0.38", "O 167 (Ga3) 3.81 5.24 5.52 5.25 5.69 0.07", "O 123 (InGa3, was InGa2) 3.81 4.22 2.79 2.73 2.95 0.68", "Ga 45 (4 O) 3.82 -15.0 -17.4 -17.5 -18.2 0.17", "Ga 50 (6 O) 3.86 -9.3 -7.6 -7.7 -7.8 0.67"]}, "run_times": ["r²SCAN ground state, with core levels and field gradients, in VASP, 2 runs (174 to 175 atoms): 453 to 732 s each on 16 vCPUs (AMD EPYC).", "LAK ground state, with core levels and field gradients, in VASP (175 atoms): 884 s on 16 vCPUs (AMD EPYC).", "HSE06 ground state, with core levels and field gradients, in VASP (175 atoms): 3,559 s on 16 vCPUs (AMD EPYC)."]}